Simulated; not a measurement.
{"material": "amorphous SiO₂/largely crystalline HfO₂ with an oxide layer of 75% Al and 25% Sc", "family": "dipole layers between amorphous silica and largely crystalline hafnia", "design": {"dopant": "Sc", "codopant": "Al", "share": 75}, "added_cations_1e14_per_cm2": {"Al": 5.44, "Sc": 1.81}, "method": "Learned potentials made this structure. NEP89 quenched the two films, and PET-MAD relaxed them, and then, with every mass set to 25 u, melted the middle of the stack at 5000 K, held it at 3200 K for 4.5 ps, cooled it to 1400 K in 9 ps and then to 100 K, and relaxed it. r²SCAN at 500 eV (PAW, Γ point, dipole correction) then relaxed it for up to 12 steps, towards 0.12 eV/Å. Atoms tagged 0 stayed where the potentials put them, and those tagged 2 moved as one body. The undoped stacks' and crystalline oxides' values were calculated beforehand in the DFT code, with the same PAW files. A threshold shift is the vacuum step of a blank, which is the same stack with a layer of HfO₂, less this stack's.", "check_against_measurements": "This method missed its check: for six elements, differences between mean shifts were 0.32 V off, where 0.25 was allowed and predicting no change gives 0.44. That supports a large change's direction, and not its size. The other quantities are unchecked. Measured with Al alone, in other stacks: +40 mV for each 10¹⁴/cm² (Suarez-Segovia et al., IEEE Electron Device Letters), and +0.12 V for 0.56 nm of its oxide (Zheng et al., IEEE Transactions on Electron Devices, 2022). Measured with Sc alone, in other stacks: −0.05 V for a whole film of its oxide, with fixed charge taken out (Adachi et al., ECS Transactions 11(4), 157, 2007).", "limits": "There is no silicon channel, gate metal or fixed charge, and the layer was put at the interface by hand. The potentials have no explicit long-range electrostatics. PET-MAD's energies favour large dipoles more than r²SCAN's do, so it probably exaggerates differences between layers. The slab's free faces can set its gap. The melt's height is fixed by an assumed volume for each oxide, which the added thickness mostly repeats.", "note": "This is one small glass. Its step scatters from glass to glass by 0.6 to 1.2 V, depending on the layer, so only the mean of many is a prediction. A state's shares are as the DFT code divides it among the atoms, and another division would give other shares.", "zero_of_the_shifts": "The blank only adds HfO₂ to HfO₂, which should shift nothing, yet its vacuum step lies 0.26 ± 0.05 V from that of the stack with no layer, for an unknown cause. So the zero of these shifts is unsure by about that much, and those from the blank were mostly more negative than the measured ones.", "threshold_shift_of_all_cells_V": {"mean": 0.098, "standard_error": 0.076, "cells": 128, "mean_from_the_stack_with_no_layer": 0.363}, "r2SCAN": {"vacuum_step_hafnia_less_silica_eV": -1.897, "slab_gap_eV": 3.979, "highest_filled_state_shares": {"O": 0.96, "Si": 0.0, "Hf": 0.04, "Al": 0.0, "Sc": 0.0}, "lowest_empty_state_shares": {"O": 0.44, "Si": 0.0, "Hf": 0.54, "Al": 0.01, "Sc": 0.0}, "threshold_shift_V": 0.558, "largest_force_left_eV_per_angstrom": 0.09, "dopants": {"Al": {"effective_coordination_number": 4.07, "oxygen_bond_angstrom": 1.779, "share_of_its_oxygens_on_Si": 0.35, "share_of_its_oxygens_on_Hf": 0.65}, "Sc": {"effective_coordination_number": 4.56, "oxygen_bond_angstrom": 2.061, "share_of_its_oxygens_on_Si": 0.33, "share_of_its_oxygens_on_Hf": 0.67}}, "Si_O_Si_bridges": 41, "oxygens_on_one_Si": 14, "O_O_bonds": 0}, "structure_from_the_learned_potentials": {"cell_angstrom": [10.5, 10.5, 29.0], "elements": "O Si O O O O Si O O O Si O O O Si O O Si O Si O Si O O O Si O Si Si O Si Si O O O O Si O O O O O Si O O O O O Si Si Si Si O O O O O O O O Si O O Si Si Si O O Si O Si O Hf O O O Hf Hf Hf O O O Hf Hf O O O Hf Hf O O Hf O O O O Hf O O Hf Hf Hf O O O O O O Hf O Hf O O O O O Hf O Hf Hf O Hf O Hf O O O O O O Hf O Hf O O O O O Hf Hf O O O O O O Al O Al Sc O O Al O O O O Al O Al O Al Sc O", "tags": "10101111011001011011101010001011110111000010000100101010010000010110110022222221112212211212111112211222112221112121212121212121221122121211121111111111111111111111", "positions_angstrom": [[3.156, 8.413, 18.545], [9.276, 6.598, 8.986], [1.331, 10.186, 10.507], [2.996, 5.014, 5.269], [9.104, 10.228, 10.164], [7.367, 7.958, 12.333], [0.681, 8.134, 13.588], [6.428, 10.152, 13.376], [1.563, 6.036, 7.0], [8.772, 6.568, 10.514], [10.4, 0.32, 10.975], [9.256, 2.443, 7.553], [2.486, 1.594, 8.993], [6.772, 10.472, 16.374], [8.118, 1.306, 7.442], [6.498, 9.832, 10.689], [4.743, 3.324, 11.739], [5.619, 5.34, 8.54], [3.554, 1.012, 11.209], [2.744, 0.327, 9.987], [9.145, 3.244, 13.2], [3.418, 9.474, 7.523], [2.913, 2.154, 13.387], [8.483, 7.932, 8.467], [4.565, 0.229, 18.097], [4.455, 5.193, 5.972], [5.246, 6.572, 5.609], [1.819, 4.564, 6.336], [4.583, 9.174, 18.558], [4.248, 5.209, 7.629], [3.341, 2.508, 11.859], [0.666, 3.308, 10.431], [10.075, 0.395, 12.556], [10.15, 4.387, 11.121], [0.328, 7.123, 8.932], [8.678, 5.833, 12.885], [6.24, 9.146, 12.149], [0.603, 9.314, 14.741], [0.644, 3.569, 8.84], [4.739, 2.2, 7.686], [10.146, 8.079, 6.558], [4.772, 8.794, 6.947], [8.766, 7.23, 11.99], [6.522, 4.073, 8.02], [7.016, 1.912, 6.408], [3.622, 9.763, 9.125], [6.17, 6.789, 8.067], [7.681, 1.476, 11.518], [5.922, 2.996, 6.93], [5.887, 7.631, 6.694], [7.619, 0.475, 10.274], [8.675, 8.676, 7.042], [10.464, 1.885, 10.568], [8.685, 10.321, 7.09], [2.127, 3.349, 11.146], [0.257, 4.085, 6.233], [2.465, 3.141, 6.857], [10.051, 8.131, 12.377], [2.119, 8.528, 7.376], [7.323, 1.287, 8.857], [10.026, 3.853, 7.686], [3.101, 0.407, 6.79], [5.366, 3.873, 5.67], [5.835, 4.546, 11.556], [0.922, 7.451, 7.439], [8.833, 4.39, 12.07], [7.416, 4.114, 11.335], [9.201, 5.213, 8.087], [3.664, 8.476, 13.559], [5.422, 5.286, 10.14], [3.167, 1.871, 7.538], [7.318, 8.254, 6.204], [9.617, 2.39, 22.202], [8.262, 9.393, 23.662], [3.011, 5.889, 23.672], [8.262, 5.889, 23.664], [9.63, 5.888, 22.195], [6.96, 4.137, 23.301], [9.63, 9.391, 22.193], [6.71, 5.503, 19.294], [10.078, 9.356, 20.045], [7.713, 0.266, 18.922], [1.715, 7.639, 23.302], [6.967, 7.64, 23.293], [1.413, 6.526, 19.52], [8.203, 0.653, 21.712], [5.812, 2.392, 23.73], [9.042, 3.102, 15.407], [6.411, 7.409, 19.889], [2.954, 4.132, 21.721], [7.634, 7.619, 15.58], [1.707, 0.641, 23.309], [4.848, 2.817, 17.426], [9.827, 7.608, 17.311], [3.952, 7.305, 14.686], [3.88, 2.64, 19.816], [0.746, 0.035, 16.237], [0.56, 2.39, 23.731], [5.482, 4.137, 21.917], [3.034, 1.632, 18.274], [1.36, 4.985, 18.162], [4.378, 5.89, 22.199], [0.234, 4.137, 21.919], [5.822, 5.895, 23.722], [0.218, 1.752, 15.516], [9.282, 5.88, 20.18], [2.966, 7.642, 21.718], [5.481, 0.644, 21.917], [4.365, 2.391, 22.209], [6.659, 3.004, 19.316], [9.68, 0.572, 19.126], [9.884, 4.775, 18.072], [5.823, 9.388, 23.723], [1.268, 0.57, 18.3], [5.492, 7.641, 21.906], [3.628, 5.211, 17.923], [6.96, 0.642, 23.301], [5.012, 9.064, 20.127], [4.377, 9.391, 22.201], [7.852, 8.818, 17.067], [3.003, 2.392, 23.69], [8.44, 4.135, 19.441], [8.204, 4.131, 21.713], [4.982, 4.235, 19.137], [0.57, 5.893, 23.726], [8.024, 8.031, 18.992], [3.011, 9.393, 23.673], [9.539, 2.449, 19.929], [0.234, 0.644, 21.918], [2.952, 0.653, 21.723], [10.0, 7.495, 19.252], [1.599, 6.135, 16.638], [1.709, 4.137, 23.308], [8.254, 2.392, 23.681], [5.415, 5.016, 15.7], [0.244, 7.64, 21.909], [4.404, 6.189, 20.101], [8.217, 7.642, 21.708], [6.612, 1.488, 17.89], [3.499, 5.864, 15.953], [5.792, 8.243, 17.947], [0.57, 9.387, 23.725], [1.838, 3.123, 17.634], [8.072, 1.479, 14.484], [3.715, 9.878, 14.356], [0.418, 6.753, 14.335], [2.963, 7.262, 19.879], [8.075, 2.574, 17.119], [6.581, 0.626, 14.748], [9.996, 6.078, 15.851], [9.524, 10.239, 17.199], [8.267, 4.926, 15.393], [4.793, 3.37, 15.724], [2.638, 1.306, 16.037], [4.767, 8.463, 12.352], [5.213, 1.826, 14.924], [3.114, 3.943, 15.379], [3.605, 1.056, 14.526], [0.298, 4.153, 15.569], [8.759, 1.498, 12.85], [2.176, 8.238, 12.942], [1.608, 2.958, 15.773], [6.84, 6.038, 14.506], [5.834, 5.41, 12.908]]}, "structure_after_r2SCAN": {"cell_angstrom": [10.5, 10.5, 29.0], "elements": "O Si O O O O Si O O O Si O O O Si O O Si O Si O Si O O O Si O Si Si O Si Si O O O O Si O O O O O Si O O O O O Si Si Si Si O O O O O O O O Si O O Si Si Si O O Si O Si O Hf O O O Hf Hf Hf O O O Hf Hf O O O Hf Hf O O Hf O O O O Hf O O Hf Hf Hf O O O O O O Hf O Hf O O O O O Hf O Hf Hf O Hf O Hf O O O O O O Hf O Hf O O O O O Hf Hf O O O O O O Al O Al Sc O O Al O O O O Al O Al O Al Sc O", "tags": "10101111011001011011101010001011110111000010000100101010010000010110110022222221112212211212111112211222112221112121212121212121221122121211121111111111111111111111", "positions_angstrom": [[3.157, 8.156, 18.339], [9.276, 6.598, 8.986], [1.35, 10.179, 10.512], [2.996, 5.014, 5.269], [9.141, 10.242, 10.106], [7.426, 7.925, 12.272], [0.788, 7.945, 13.417], [6.44, 10.074, 13.27], [1.563, 6.036, 7.0], [8.744, 6.486, 10.488], [10.416, 0.307, 10.96], [9.256, 2.443, 7.553], [2.486, 1.594, 8.993], [6.782, 10.341, 16.244], [8.118, 1.306, 7.442], [6.543, 9.779, 10.601], [4.746, 3.294, 11.768], [5.619, 5.34, 8.54], [3.586, 1.003, 11.187], [2.751, 0.326, 9.978], [9.16, 3.181, 13.183], [3.418, 9.474, 7.523], [2.844, 2.064, 13.342], [8.483, 7.932, 8.467], [4.581, -0.011, 17.94], [4.455, 5.193, 5.972], [5.246, 6.572, 5.609], [1.819, 4.564, 6.336], [4.582, 8.926, 18.365], [4.248, 5.209, 7.629], [3.337, 2.489, 11.841], [0.682, 3.306, 10.427], [10.058, 0.326, 12.534], [10.168, 4.374, 11.133], [0.328, 7.123, 8.932], [8.684, 5.778, 12.876], [6.281, 9.068, 12.044], [0.705, 9.098, 14.589], [0.644, 3.569, 8.84], [4.739, 2.2, 7.686], [10.146, 8.079, 6.558], [4.772, 8.794, 6.947], [8.788, 7.158, 11.951], [6.522, 4.073, 8.02], [7.016, 1.912, 6.408], [3.622, 9.763, 9.125], [6.17, 6.789, 8.067], [7.687, 1.426, 11.504], [5.922, 2.996, 6.93], [5.887, 7.631, 6.694], [7.642, 0.449, 10.242], [8.675, 8.676, 7.042], [10.492, 1.884, 10.609], [8.685, 10.321, 7.09], [2.15, 3.354, 11.124], [0.257, 4.085, 6.233], [2.465, 3.141, 6.857], [10.11, 8.024, 12.266], [2.119, 8.528, 7.376], [7.323, 1.287, 8.857], [10.026, 3.853, 7.686], [3.101, 0.407, 6.79], [5.366, 3.873, 5.67], [5.84, 4.508, 11.538], [0.922, 7.451, 7.439], [8.842, 4.332, 12.062], [7.418, 4.054, 11.339], [9.201, 5.213, 8.087], [3.729, 8.323, 13.396], [5.424, 5.254, 10.136], [3.167, 1.871, 7.538], [7.318, 8.254, 6.204], [9.559, 2.093, 21.982], [8.204, 9.096, 23.442], [2.953, 5.592, 23.452], [8.204, 5.592, 23.443], [9.572, 5.591, 21.975], [6.902, 3.84, 23.081], [9.572, 9.094, 21.973], [6.69, 5.219, 19.061], [10.059, 9.046, 19.822], [7.762, -0.042, 18.717], [1.657, 7.342, 23.082], [6.909, 7.343, 23.073], [1.404, 6.242, 19.31], [8.145, 0.356, 21.492], [5.754, 2.094, 23.51], [9.102, 2.994, 15.394], [6.408, 7.123, 19.666], [2.896, 3.835, 21.501], [7.653, 7.531, 15.411], [1.649, 0.344, 23.089], [4.894, 2.6, 17.283], [9.879, 7.461, 17.104], [4.019, 7.17, 14.534], [3.874, 2.353, 19.646], [0.784, -0.14, 16.046], [0.501, 2.093, 23.511], [5.424, 3.84, 21.697], [3.038, 1.384, 18.095], [1.392, 4.754, 17.894], [4.32, 5.593, 21.979], [0.176, 3.84, 21.699], [5.764, 5.598, 23.502], [0.25, 1.589, 15.351], [9.241, 5.564, 19.967], [2.908, 7.345, 21.497], [5.423, 0.347, 21.697], [4.307, 2.094, 21.988], [6.626, 2.708, 19.255], [9.748, 0.299, 18.95], [9.908, 4.632, 17.841], [5.765, 9.091, 23.503], [1.286, 0.314, 18.132], [5.434, 7.344, 21.685], [3.621, 4.97, 17.756], [6.902, 0.345, 23.08], [4.998, 8.787, 19.932], [4.319, 9.094, 21.981], [7.898, 8.677, 16.926], [2.945, 2.096, 23.47], [8.426, 3.833, 19.16], [8.146, 3.834, 21.493], [4.972, 3.97, 18.995], [0.512, 5.596, 23.506], [8.023, 7.715, 18.763], [2.953, 9.096, 23.453], [9.54, 2.176, 19.729], [0.176, 0.347, 21.698], [2.894, 0.356, 21.502], [9.987, 7.174, 19.035], [1.668, 6.008, 16.454], [1.651, 3.84, 23.088], [8.196, 2.094, 23.461], [5.475, 4.85, 15.624], [0.186, 7.343, 21.688], [4.38, 5.914, 19.899], [8.159, 7.345, 21.488], [6.641, 1.261, 17.817], [3.563, 5.721, 15.805], [5.798, 8.015, 17.752], [0.511, 9.09, 23.504], [1.861, 2.874, 17.44], [8.065, 1.425, 14.465], [3.737, 9.728, 14.18], [0.557, 6.534, 14.109], [2.946, 6.986, 19.652], [8.135, 2.483, 17.177], [6.589, 0.524, 14.644], [10.096, 5.956, 15.659], [9.551, 10.086, 16.986], [8.334, 4.803, 15.34], [4.828, 3.217, 15.612], [2.678, 1.093, 15.884], [4.828, 8.35, 12.195], [5.212, 1.696, 14.764], [3.167, 3.798, 15.253], [3.63, 0.896, 14.362], [0.388, 3.998, 15.458], [8.764, 1.446, 12.831], [2.26, 8.068, 12.743], [1.679, 2.76, 15.551], [6.883, 5.917, 14.461], [5.841, 5.405, 12.859]]}, "run_times": ["melt and quench of 2 cells with the learned potential PET-MAD, 64 runs (164 atoms): 2,439 to 7,395 s each on 4 vCPUs (AMD EPYC, Intel Xeon).", "r²SCAN relaxation, 128 runs (164 atoms): 96 to 941 s each on 16 vCPUs (AMD EPYC, Intel Xeon).", "HSE06 single point, 4 runs (164 atoms): 360 to 808 s each on 16 vCPUs (AMD EPYC, Intel Xeon)."]}